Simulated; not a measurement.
{"formula": "KAgPu2S4", "space_group": "Cmcm", "property": "magnetic ordering temperature, exchange couplings and magnons", "method": {"name": "r²SCAN fit to collinear orders' energies, with a classical Monte Carlo", "program": "The DFT code and UppASD 6.0.2", "known_error": "Our tests had too few crystals with such spins to give its error."}, "notes": ["These values belong to the calculated collinear order, which may well not be the real one, and another order would have others.", "The couplings are from the energies of collinear orders, with the relaxed crystal held. 17 runs were made, in cells of up to 32 atoms. The k-meshes have 24 to 48 points.", "The Curie–Weiss temperature is much rougher than an ordering temperature, and can have the wrong sign where couplings compete.", "With the same couplings, quantum spins S would have mean-field and Curie–Weiss temperatures (S + 1)/S times as large as these classical ones.", "The remaining notes are on the crystal's structure and ground state.", "A partly filled 5f shell has several states in r²SCAN, and a calculation can end in one that is up to 0.1 eV per atom above the lowest, with another gap and another ranking of the magnetic orders.", "r²SCAN puts the filled 5f levels of plutonium too high and the empty ones too low, so the real gap may be much wider than r²SCAN's.", "r²SCAN can choose the wrong magnetic order, or give one to a crystal that really has none."], "caution": "The crystal's structure or ground state is in some doubt; see the notes after the results.", "values": {"neel_temperature_K": null}, "structure": {"cell": {"a": 4.12, "b": 13.814, "c": 14.191}, "sites": [["K", "4c", 0, 0.1165, 0.25], ["Ag", "4c", 0, 0.8408, 0.25], ["Pu", "8f", 0, 0.3698, 0.0627], ["S", "4a", 0, 0, 0], ["S", "4c", 0, 0.4451, 0.25], ["S", "8f", 0, 0.2612, 0.604]], "relaxed_in": "r²SCAN", "starting_structure": "a calculated one from the Alexandria database"}, "ground_state": {"method": "r²SCAN", "program": "dft", "energy_above_hull_meV_per_atom": 6, "magnetic_order": "antiferromagnetic", "kind_of_order_is_decided_in_this_method": false}, "notes_on_the_results": {"notes": ["Because of the f moments of Pu, none of the figures below is given as a value.", "They are fitted to E = −Σ J e·e over pairs of unit vectors, so a positive J favours parallel spins. There are 9 couplings, out to 8.1 Å, which take in those of longer bonds. Of the couplings, 1 is too small to tell from none, and taken as none. The fit has no separate term for one bond within that reach, at 7.23 Å, so its coupling is either missing or taken in by others. The fit misses the energies by 0.10 meV per spin, where those energies span 22 meV per spin. The spins are Pu 5.0 μB, by the orders' net moments. Spin–orbit coupling is left out, and the functional describes the f moments of Pu badly, so what follows may be far from the truth.", "The chief couplings in meV, each with the first atom's number of such neighbours and how their spins lie: Pu–Pu +6.66 (1 at 4.01 Å, parallel), +5.13 (2 at 4.12 Å, parallel), −1.23 (2 at 4.29 Å, opposed), +4.23 (1 at 5.31 Å, parallel), −1.38 (2 at 5.75 Å, parallel), +0.10 (4 at 7.21 Å, opposed), +0.08 (2 at 7.96 Å, parallel), +0.31 (4 at 8.10 Å, opposed).", "All of one atom's couplings add up to: Pu +19.4 meV. In such a sum each counts as positive where it favours this order. In the model, parallel spins lie 0.82 meV per spin above this order, with the structure held.", "In the model this order is stable against every small turn, so no spiral, canting or other order lies lower.", "In a classical Monte Carlo (UppASD) it orders at 40 K, against 75 K in mean field. The Curie–Weiss temperature is +69 K for these classical spins.", "Magnons, by UppASD's linear spin-wave theory without anisotropy: their band is 17 meV wide, and long waves travel at 0.63 km/s in the fastest direction and 0.28 in the slowest.", "The remaining notes are on the crystal's structure and ground state.", "The ground state's moments on plutonium are the spins alone, without the orbital moments that spin–orbit coupling brings. The real moments on plutonium, and their order, may be quite different, or they may vanish.", "The magnetic order is undecided, since the lowest states are too close to rank with confidence.", "The gap depends on the order: in r²SCAN and on the same k-points, another state, with a net moment of 10.0 μB per formula unit, has a gap that is 0.40 eV narrower.", "The ground state's band edges weren't searched for again with spin–orbit coupling, so its gap with that may be too wide."]}, "run_times": {"this_property": ["r²SCAN single point, 14 runs (spin-polarised): from 58 s (16 atoms, 48 k-points) to 4.0 min (32 atoms, 24 k-points) on 16 vCPUs (Intel Xeon), summing to 33 min.", "r²SCAN single point, 3 runs (16 atoms, 48 k-points, spin-polarised): 3.9 to 5.0 min each on 4 vCPUs (Intel Xeon), summing to 13 min.", "UppASD, classical Heisenberg Monte Carlo temperature scan with the model's ground state and spin waves (8 spins and 72 couplings per cell, supercells of some thousands of spins): 24 s on 16 vCPUs (AMD EPYC).", "Together these used 9.8 vCPU-hours."]}}